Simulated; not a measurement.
{"formula": "Nd(OH)Se", "space_group": "P2_1/m", "property": "relaxed structure and formation energy", "method": {"name": "r²SCAN", "program": "our DFT code", "known_error": "On compounds of trivalent lanthanides with 4f in the core in our tests, it missed measured volumes by 1.5% and five formation enthalpies by 0.1 eV per atom on average. Its competing phases and elements may have used any of our builds. Put on one zero, their energies agreed within 0.13 meV per atom in nine of ten, but about one magnetic run in fifty ended in another state."}, "notes": ["A learned potential took the relaxation's first steps, and DFT finished it. No distortion of lower symmetry was looked for, except any that an order of spins or orbitals brings, so the crystal may be unstable against one.", "The hull is built from a list of measured and predicted phases of these elements, in the same method. Most of those were relaxed by a learned potential and then loosely by DFT, which in a few left the potential's cell as it was.", "The formation energy leaves out zero-point energy, which matters with so much hydrogen.", "Our list of phases has no other structure of this formula, so none was compared.", "Nd is calculated as trivalent, with its 4f electrons held in the core, so their moment and levels are left out. Its PAW file is pslibrary's, regenerated with an added f projector that was set by agreement with VASP.", "Holding 4f in the core leaves false steps in formation energy from one lanthanide to the next. In our tests against measurement, and relative to La₂O₃, the sesquioxides in plain r²SCAN are bound too weakly by 0.4 eV for each Pr, 0.25 for Nd and 0.1 for Sm, and too strongly by up to 0.1 for Tb to Er and 0.2 for Tm. Gd's and Lu's, with 4f in the valence, are 0.15 and 0.2 too weak on that scale. The steps are smaller in alloys. The energy above the hull mostly cancels these steps. A frozen 4f shell overstates the lanthanides' contraction. In our r²SCAN tests against measured cells, insulators' volumes were typically 2% too large with Pr or Nd and 1 to 2% too small with Dy to Tm, against 0.5% too large with Y, La or Lu.", "The gap in r²SCAN is usually too narrow, but the 4f levels that are left out, above all Pr's and Tb's, can really lie inside a wide gap, and make the real one narrower still."], "values": {"formation_energy_eV_per_atom": -2.155, "energy_above_hull_meV_per_atom": 0, "band_gap_eV": 2.5, "gap_is_direct": false, "least_direct_gap_eV": 2.91, "density_g_per_cm3": 5.35, "volume_Å3_per_atom": 18.63, "magnetic_order_without_4f_moments": "none", "dimensions_of_bonding": 3, "is_polar": false, "nearest_neighbours_Å": {"O–H": 0.97, "Nd–O": 2.44, "H–Se": 2.91}, "neighbours": {"Nd": "3 O (1 at 2.44 and 2 at 2.47 Å) and 4 Se (1 at 2.95, 1 at 3.00 and 2 at 3.04 Å)", "O": "1 H at 0.97 Å and 3 Nd (1 at 2.44 and 2 at 2.47 Å)", "H": "1 O at 0.97 Å, facing 2 Se at 2.91 Å (O–H···Se 119°)", "Se": "3 H (2 at 2.91 and 1 at 2.99 Å) (bonded to other atoms) and 4 Nd (1 at 2.95, 1 at 3.00 and 2 at 3.04 Å)"}, "lowest_mixture_of_other_formulas": [{"formula": "Nd(OH)3", "space_group": "P6_3/m", "share_of_atoms": 0.583, "formation_energy_eV_per_atom": -2.071, "structure_is_from": "the Materials Project"}, {"formula": "Nd2Se3", "space_group": "Pnma", "share_of_atoms": 0.417, "formation_energy_eV_per_atom": -2.213, "structure_is_by_analogy": true}], "energy_above_that_mixture_meV_per_atom": -25}, "structure": {"cell": {"a": 5.88, "b": 4.171, "c": 6.672, "beta": 114.37}, "sites": [["Nd", "2e", 0.148, 0.25, 0.2823], ["O", "2e", 0.828, 0.25, 0.9062], ["H", "2e", 0.6588, 0.25, 0.8967], ["Se", "2e", 0.686, 0.25, 0.3543]], "relaxed_in": "r²SCAN", "before_relaxation": {"source": "a calculated one, made by putting other elements into a structure from the Materials Project or the Crystallography Open Database and relaxing it with the learned potential PET-OMat", "space_group": "P2_1/m", "cell": {"a": 5.886, "b": 4.178, "c": 6.813, "beta": 115.13}, "sites": [["Nd", "2e", 0.1436, 0.25, 0.28], ["O", "2e", 0.8257, 0.25, 0.9058], ["H", "2e", 0.6496, 0.25, 0.8839], ["Se", "2e", 0.6892, 0.25, 0.3632]]}}, "notes_on_the_results": {"notes": ["Through its 3 O and 4 Se, Nd shares edges with 8 Nd, and corners with 2 Nd.", "The formation energy is relative to double hcp Nd, O₂ molecules, H₂ molecules and trigonal Se.", "No moments survive from a start with parallel spins.", "The band gap is indirect, from the zone-boundary point k = (0, 0, 0.5) to a point near k = (0.06, 0.33, −0.03). The least direct gap lies at a point near k = (0.06, 0.27, −0.01). Here k is in the reciprocal axes of the conventional cell."]}, "run_times": {"relaxation_and_ground_state": ["The learned potential PET-OMat, first guess at the structure, which DFT may not use (8 atoms): 10 s on 4 vCPUs (AMD EPYC).", "Our DFT code, r²SCAN single point, 2 runs (8 atoms): 13 s (72 k-points, spin-polarised) and 17 s (270 k-points) on 4 vCPUs (Intel Xeon).", "Our DFT code, r²SCAN relaxation (8 atoms, 72 k-points, 7 steps): 18 s on 4 vCPUs (Intel Xeon).", "Our DFT code, r²SCAN single point with band energies, 4 runs (8 atoms, 72 k-points): from 8 s (bands at 15 k-points) to 14 s (bands at 146 k-points) on 4 vCPUs (Intel Xeon), summing to 44 s.", "Together these used 6.8 vCPU-minutes."]}}